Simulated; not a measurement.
{"formula": "C18H13NO4", "space_group": "P-1", "property": "orbital make-up of the electronic states", "method": {"name": "r²SCAN+rVV10, with Löwdin's projections of the states", "program": "our DFT code", "known_error": "In our tests on 61 crystals, our DFT code and VASP agreed within 0.05 eV on a centre and 1 point on a share nine times in ten, but another choice of orbitals often changes a share by 10 to 60% of itself, and typically moves a centre by 0.1 eV, or by 0.3 for an early metal's d and 0.7 for a metal's p."}, "notes": ["Our DFT code projects the states on free atoms' orbitals, made orthogonal by Löwdin's method, and our own script averages over energy, so counts and shares are approximate.", "A shell's centre is the mean energy of the middle 80% of its filled states, over all its element's atoms, and its marks are the means around their 10% and 90% points. Its count includes its share of the bonds, so a formally empty shell has one too.", "Energies are from the valence-band top, and states are counted down to −12 eV. A shell may have gaps between its marks, so its centre is a mean and needn't be a level. Weight in a distant band can pull a mark far out, and the centre too.", "The shares of the highest filled and the lowest empty state are means over any states that are degenerate with them. Those within 0.3 eV can differ, since a flatter band nearby can outweigh that state.", "The rest of the states lies in shells that aren't named, such as most elements' outer s, or in no orbital, as between the atoms.", "The remaining notes are on the crystal's structure and ground state.", "In a crystal of molecules, the gap in r²SCAN+rVV10 was typically 35 to 45% narrower than by G₀W₀ in our tests."], "caution": "Some of these results are doubtful; see the notes after them.", "structure": {"cell": {"a": 7.185, "b": 9.555, "c": 10.394, "alpha": 73.98, "beta": 83.62, "gamma": 75.84}, "sites": [["C", "2i", 0.0145, 0.0536, 0.1681], ["C", "2i", 0.0526, 0.821, 0.9328], ["C", "2i", 0.0701, 0.6119, 0.0886], ["C", "2i", 0.1004, 0.0498, 0.7928], ["C", "2i", 0.2027, 0.789, 0.5433], ["C", "2i", 0.2241, 0.7958, 0.9964], ["C", "2i", 0.2317, 0.6576, 0.0982], ["C", "2i", 0.2289, 0.6284, 0.5466], ["C", "2i", 0.275, 0.0271, 0.8521], ["C", "2i", 0.2653, 0.3109, 0.5089], ["C", "2i", 0.2983, 0.4376, 0.4137], ["C", "2i", 0.2959, 0.1793, 0.4681], ["C", "2i", 0.3386, 0.9006, 0.9542], ["C", "2i", 0.3466, 0.6746, 0.3056], ["C", "2i", 0.3569, 0.4332, 0.2821], ["C", "2i", 0.3552, 0.1741, 0.3371], ["C", "2i", 0.3823, 0.5837, 0.1987], ["C", "2i", 0.3838, 0.3031, 0.242], ["H", "2i", 0.0166, 0.5153, 0.144], ["H", "2i", 0.0512, 0.1521, 0.7165], ["H", "2i", 0.1517, 0.0348, 0.2107], ["H", "2i", 0.116, 0.8627, 0.4609], ["H", "2i", 0.1362, 0.8039, 0.6394], ["H", "2i", 0.2225, 0.3132, 0.6112], ["H", "2i", 0.2756, 0.0785, 0.5422], ["H", "2i", 0.3424, 0.8187, 0.5282], ["H", "2i", 0.3606, 0.1106, 0.8186], ["H", "2i", 0.3391, 0.4628, 0.8032], ["H", "2i", 0.3826, 0.069, 0.3098], ["H", "2i", 0.4272, 0.3031, 0.1388], ["H", "2i", 0.4728, 0.8829, 1.001], ["O", "2i", 0.0409, 0.2917, 0.0113], ["O", "2i", 0.2042, 0.5337, 0.6497], ["O", "2i", 0.3708, 0.7987, 0.2892], ["O", "2i", 0.4368, 0.4134, 0.8689], ["N", "2i", 0.283, 0.5848, 0.4277]], "relaxed_in": "r²SCAN+rVV10", "starting_structure": "a measured one from the Crystallography Open Database"}, "values": {"filled_shells": {"C 2p": {"electrons_per_atom": 2.7, "centre_eV": -5.05, "lower_mark_eV": -9.5, "upper_mark_eV": -1.0}, "H 1s": {"electrons_per_atom": 0.7, "centre_eV": -5.88, "lower_mark_eV": -9.8, "upper_mark_eV": -3.3}, "O 2p": {"electrons_per_atom": 4.5, "centre_eV": -4.47, "lower_mark_eV": -8.3, "upper_mark_eV": -1.4}, "N 2p": {"electrons_per_atom": 3.3, "centre_eV": -6.62, "lower_mark_eV": -11.4, "upper_mark_eV": -1.4}}, "shares_within_0.3_eV_of_the_valence_band_top_percent": {"C 2p": 86, "O 2p": 12, "N 2p": 1, "the rest": 2}, "shares_within_0.3_eV_of_the_conduction_band_bottom_percent": {"C 2p": 62, "O 2p": 30, "H 1s": 3, "the rest": 5}, "shares_of_the_highest_filled_state_percent": {"C 2p": 89, "O 2p": 9, "N 2p": 1, "the rest": 2}, "shares_of_the_lowest_empty_state_percent": {"C 2p": 63, "O 2p": 27, "H 1s": 4, "the rest": 5}}, "ground_state": {"method": "r²SCAN+rVV10", "program": "our DFT code", "energy_above_hull_meV_per_atom": 229, "magnetic_order": "none"}, "notes_on_the_results": {"notes": ["What a shell has below the lowest energy that is counted, as in the 2s bands of N, O and F, is left out, so its count can be short. That limit may run through a band here, so the marks and centres of N 2p may depend on it.", "The remaining notes are on the crystal's structure and ground state.", "Its volume ends 8% smaller than in the measured structure from which it began. The calculation leaves out thermal and zero-point expansion."]}, "run_times": {"this_property": ["Our DFT code, r²SCAN+rVV10 single point with density of states (72 atoms, 36 k-points, 336-point k-mesh for the density of states): 3.2 min on 16 vCPUs (AMD EPYC)."]}}